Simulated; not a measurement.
{"formula": "CuFeCrS4", "space_group": "P4_122", "property": "altermagnetism and spin splitting", "method": {"name": "r²SCAN", "program": "The DFT code and BoltzTraP2 26.3.1", "known_error": "Its classing of a given order agreed with a second analysis for all 137 antiferromagnets in our tests, and r²SCAN overstated the largest splitting by 40% in the one metal that we set against photoemission (Yang et al., arXiv:2405.12575)."}, "notes": ["These values belong to the calculated collinear order, which may well not be the real one, and another order would have others.", "The remaining notes are on the crystal's structure and ground state.", "r²SCAN can give a metal moments that are too large, or that the real one lacks, and can choose the wrong order."], "caution": "The crystal's structure or ground state is in some doubt; see the notes after the results.", "values": {"is_altermagnet": true, "largest_spin_moment_within_a_sphere_μB": 2.64, "wave_type": "d", "mean_splitting_in_the_top_1_eV_of_filled_states_eV": 0.028, "mean_splitting_in_the_bottom_1_eV_of_empty_states_eV": 0.016, "largest_splitting_in_those_filled_states_eV": 0.16, "largest_spin_polarisation_of_a_current_percent": 6, "is_clearly_below_other_sorts_of_order": false, "best_other_order_less_best_altermagnet_meV_per_magnetic_atom": 0.5}, "structure": {"cell": {"a": 6.877, "c": 9.713}, "sites": [["Cu", "4c", 0.2441, 0.2441, 0.375], ["Fe", "4a", 0, 0.2523, 0], ["Cr", "4b", 0.5, 0.2504, 0], ["S", "8d", 0.0177, 0.2427, 0.7621], ["S", "8d", 0.2436, 0.4839, 0.9958]], "relaxed_in": "r²SCAN", "starting_structure": "a calculated one from the Open Quantum Materials Database"}, "ground_state": {"method": "r²SCAN", "program": "dft", "energy_above_hull_meV_per_atom": 42, "magnetic_order": "antiferromagnetic"}, "notes_on_the_results": {"notes": ["In the calculated order, spins are opposed in half of the Cr–Cr pairs at 3.43 Å and in 1/4 of the Cr–Fe pairs at 3.43 Å. The real crystal's pattern can be another.", "It is an altermagnet, of d-wave type. No translation or inversion takes one spin's atoms to the other's, but a twofold rotation does. So the two spins' bands are split, with a sign that changes across two surfaces through Γ. Of the orders that were searched, the best that isn't an altermagnet lies within 4 meV per Fe or Cr atom of it, which is too close to rank. The two oppose about the same shares of the near pairs of spins, so a list of orders by those shares may show them as one. An order that alternates from cell to cell is no altermagnet. For each of the 5 distinct ways to double the cell, the one that is most like this order was also run, with no atom moved from this order's own relaxed structure. The lowest of those, which alternates across the (110) planes, lies within 4 meV per Fe or Cr atom of it, which is too close to rank. The energy that is given for the best other order counts the lowest of the doubled cells too.", "The splittings leave out spin–orbit coupling, and are between each band and the same band of the other spin at its k-point. A mean splitting is over a mesh of 251 k-points that is skewed to keep off the planes where symmetry allows no splitting. The largest splitting found in the top 1 eV of the filled states is 0.16 eV, between −0.71 and −0.55 eV from the Fermi level, at a point near k = (0.37, 0.04, 0.32). Bands are paired in order of energy, which understates a splitting where they cross. By BoltzTraP2, at 300 K and with one relaxation time for both spins, a current is polarised by up to 6%, one way along [1 1 1] and the other way along [1 1 −1]. Here k is in the reciprocal axes of the conventional cell.", "The remaining notes are on the crystal's structure and ground state.", "In its magnetic order, a distortion shifts atoms by up to 0.03 Å, which is averaged out in the structure that is given.", "The ground state's bands, in r²SCAN, touch or overlap only slightly, and that functional can close a real gap."]}, "run_times": {"this_property": ["r²SCAN single point with band energies (28 atoms, 192 k-points, bands at 125 k-points, spin-polarised): 3.8 min on 16 vCPUs (AMD EPYC).", "BoltzTraP2, band interpolation and Boltzmann transport for one spin (28 atoms, 10 bands, 141 irreducible k-points): 3 s on 16 vCPUs (AMD EPYC).", "r²SCAN single point, 6 runs (spin-polarised): from 1.9 min (28 atoms, 128 k-points) to 7.1 min (56 atoms, 64 k-points) on 16 vCPUs (AMD EPYC), summing to 24 min.", "Together these used 7.4 vCPU-hours."]}}